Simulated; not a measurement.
{"formula": "La3Pd2Pt2Ge4", "space_group": "Immm", "property": "electric field gradients and quadrupole couplings", "method": {"name": "r²SCAN", "program": "dft", "known_error": "In our tests on 74 crystals, 83 quadrupole couplings of various elements lay typically 10% from the measured ones, and within 25% four times in five, though small ones can be far off."}, "notes": ["Spin–orbit coupling is left out, which can move the gradients at and beside Pt. In our tests it moved some heavy elements' by next to nothing, and Bi's in Bi₂Se₃ by over half."], "caution": "Some of these results are doubtful; see the notes after them.", "values": {"sites": null}, "structure": {"cell": {"a": 4.262, "b": 4.398, "c": 25.125}, "sites": [["La", "2a", 0, 0, 0], ["La", "4j", 0.5, 0, 0.3514], ["Pd", "4j", 0.5, 0, 0.0973], ["Pt", "4i", 0, 0, 0.2484], ["Ge", "4i", 0, 0, 0.45], ["Ge", "4j", 0.5, 0, 0.1964]], "relaxed_in": "r²SCAN", "starting_structure": "a calculated one from the Open Quantum Materials Database"}, "ground_state": {"method": "r²SCAN", "program": "dft", "energy_above_hull_meV_per_atom": 57, "magnetic_order": "none"}, "notes_on_the_results": {"notes": ["The gradients are for atoms at rest. Vzz is the tensor's principal value of largest size, in 10²¹ V/m², and η its asymmetry. A site's number counts its element's sites in the structure's order. None is given as a value, since a gradient at Pt didn't settle.", "The gradient at Pt didn't settle, since its Vzz of about −0.71 changes by 0.55 on a coarser mesh of k-points.", "Vzz at other sites: La1 −2.86, La2 +3.94, Pd +16.5, Ge1 +6.50, Ge2 +2.35.", "At another element's site that isn't called unsure, a coarser mesh of k-points may change the gradient by up to a quarter, or by 0.04 × 10²¹ V/m² where it is small.", "The remaining notes are on the crystal's structure and ground state.", "The crystal lies 57 meV per atom above another structure of this formula, one built by analogy with a form of La₃Rh₂Pt₂Ge₄, in space group Immm too but with its atoms arranged differently."]}, "run_times": {"this_property": ["r²SCAN single point with electric field gradients (11 atoms, 880 k-points, 800 eV cutoff): 94 s on 16 vCPUs (Intel Xeon).", "r²SCAN single point with electric field gradients (11 atoms, 400 k-points, 800 eV cutoff): 4.6 min on 4 vCPUs (Intel Xeon).", "Together these used 44 vCPU-minutes."]}}